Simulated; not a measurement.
{"formula": "LaAgZn", "space_group": "Pnma", "property": "relaxed structure and formation energy", "method": {"name": "r²SCAN", "program": "dft", "known_error": "On alloys and other crystals with few anions or none in our tests, it missed measured formation enthalpies by 0.05 eV per atom and volumes by 1.5% on average. Its competing phases and elements may have used any of our builds. Put on one zero, their energies agreed within 0.13 meV per atom in nine of ten, but about one magnetic run in fifty ended in another state."}, "notes": ["A learned potential took the relaxation's first steps, and DFT finished it. No distortion of lower symmetry was looked for, except any that an order of spins or orbitals brings, so the crystal may be unstable against one.", "The hull is built from a list of measured and predicted phases of these elements, in the same method. Most of those were relaxed by a learned potential and then loosely by DFT, which in a few left the potential's cell as it was.", "In our tests the cohesive energies of 22 transition metals missed by 0.4 eV per atom on average, and a compound carries its elements' errors in proportion.", "The states at the Fermi level are averaged over about 0.1 eV.", "The formation energy is relative to double hcp La, fcc Ag and hcp Zn."], "values": {"formation_energy_eV_per_atom": -0.347, "energy_above_hull_meV_per_atom": 6, "cohesive_energy_eV_per_atom": 3.1, "band_gap_eV": 0.0, "states_at_fermi_level_per_eV_per_atom": 0.59, "unenhanced_sommerfeld_coefficient_mJ_per_K2_per_mol_of_atoms": 1.38, "density_g_per_cm3": 7.43, "volume_Å3_per_atom": 23.25, "magnetic_order": "none", "dimensions_of_bonding": 3, "is_polar": false, "nearest_neighbours_Å": {"Ag–Zn": 2.72, "La–Ag": 3.2}, "neighbours": {"La": "6 Ag at 3.20 to 3.39 Å, 6 Zn at 3.24 to 3.39 Å and 2 La at 3.72 Å", "Ag": "4 Zn (2 at 2.72, 1 at 2.75 and 1 at 2.99 Å) and 6 La at 3.20 to 3.39 Å", "Zn": "4 Ag (2 at 2.72, 1 at 2.75 and 1 at 2.99 Å) and 6 La at 3.24 to 3.39 Å"}, "shortest_distances_of_other_pairs_Å": {"Zn–Zn": 3.97}, "lowest_mixture_of_other_formulas": [{"formula": "LaAg2", "space_group": "Imma", "share_of_atoms": 0.5, "formation_energy_eV_per_atom": -0.3, "structure_is_from": "the Materials Project"}, {"formula": "LaZn2", "space_group": "Imma", "share_of_atoms": 0.5, "formation_energy_eV_per_atom": -0.4, "structure_is_from": "the Materials Project"}], "energy_above_that_mixture_meV_per_atom": 3}, "structure": {"cell": {"a": 7.364, "b": 4.731, "c": 8.008}, "sites": [["La", "4c", 0.007, 0.25, 0.2158], ["Ag", "4c", 0.2917, 0.25, 0.9144], ["Zn", "4c", 0.1973, 0.25, 0.582]], "relaxed_in": "r²SCAN", "before_relaxation": {"source": "a calculated one from the Alexandria database", "space_group": "Pnma", "cell": {"a": 7.204, "b": 4.767, "c": 8.23}, "sites": [["La", "4c", 0.0047, 0.25, 0.223], ["Ag", "4c", 0.2824, 0.25, 0.9147], ["Zn", "4c", 0.2068, 0.25, 0.5824]]}}, "notes_on_the_results": {"notes": ["The crystal lies 6 meV per atom above another structure of this formula, one built by analogy with a form of CeAgGa, in space group Imm2. That structure has a formation energy of −0.352 eV per atom and 23.2 Å³ per atom, and is listed with 6 atoms in its primitive cell. On its own mesh of k-points, that structure's gap is zero in r²SCAN.", "The relaxed crystal is itself among the listed phases, one from Alexandria.", "No lower state came from starting with parallel or opposed spins."]}, "run_times": {"relaxation_and_ground_state": ["The learned potential PET-MAD, first guess at the structure, which DFT may not use (12 atoms): 13 s on 4 vCPUs (Intel Xeon).", "r²SCAN single point, 7 runs (12 atoms): from 28 s (128 k-points, light settings) to 79 s (128 k-points, spin-polarised, light settings) on 4 vCPUs (Intel Xeon), summing to 6.1 min.", "r²SCAN single point, 4 runs: from 13 s (12 atoms, 320 k-points) to 1.9 min (24 atoms, 64 k-points, spin-polarised, light settings) on 16 vCPUs (Intel Xeon), summing to 2.9 min.", "r²SCAN relaxation (12 atoms, 144 k-points, 5 steps): 13 s on 16 vCPUs (Intel Xeon).", "r²SCAN single point with band energies (12 atoms, 168 k-points, bands at 170 k-points): 20 s on 16 vCPUs (Intel Xeon).", "Together these used 80 vCPU-minutes."]}}